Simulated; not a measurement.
{"formula": "VAu2", "space_group": "Cmcm", "property": "magnetic order and moments", "units": {"net spin moment": "μB per formula unit", "spin moment of V": "μB"}, "notes": ["An atom's calculated moment is the spin within a sphere whose radius is about 0.4 of its shortest bond. That isn't what is measured: in an ionic crystal it leaves out part of the ion's spin, a tenth in one test. So no difference from a measured moment is worked out.", "The measured volume is a single paper's, mostly at room temperature, and other papers' can differ from it by 1 or 2%.", "A ground state's magnetic order is among collinear orders.", "A ground state's net spin moment is of the spins alone.", "A ground state's spin moment of V is of the spin within an atomic sphere.", "A hybrid's magnetic order is among a few collinear orders from r²SCAN's search.", "The starting structure is a measured one from the Crystallography Open Database, with 6 atoms in the primitive cell.", "It is sometimes given in Amm2, a subgroup of this structure's Cmcm.", "Each ground state has the lowest of a few collinear magnetic orders, which needn't be the real crystal's.", "A method without structure_from relaxed the crystal itself. Its time sums all of its runs on this crystal, with any search of magnetic orders. A method with structure_from starts from that ground state, whose runs its time leaves out, and so does one with relaxed_again_from, which then relaxes the crystal by its own method. Runs on elements and free atoms, which many crystals share, are mostly left out too. Machines differ, so like runs' times can differ severalfold. K-points are counted before symmetry."], "caution": "Some of these results are doubtful; see the notes after them.", "calculated": {"the local density approximation": [{"method": "LDA", "program": "our DFT code", "qualified_as": {"magnetic order": "undecided", "net spin moment": "in its own antiferromagnetic order"}, "values": {"magnetic order": "antiferromagnetic", "net spin moment": 0.0, "spin moment of V": 0.73}, "volume_above_measured_percent": -4.6, "vCPU_hours": 1.1, "longest_run": "Our DFT code, LDA single point (12 atoms, 192 k-points, spin-polarised, light settings): 54 s on 4 vCPUs (Intel Xeon)"}], "GGAs": [{"method": "AM05", "program": "VASP 6.6.1", "qualified_as": {"net spin moment": "in its own antiferromagnetic order"}, "values": {"magnetic order": "antiferromagnetic", "net spin moment": 0.0, "spin moment of V": 1.6}, "volume_above_measured_percent": -1.2}, {"method": "BLYP", "program": "our DFT code", "qualified_as": {"net spin moment": "in its own antiferromagnetic order"}, "values": {"magnetic order": "antiferromagnetic", "net spin moment": 0.0, "spin moment of V": 2.14}, "volume_above_measured_percent": 13.4, "vCPU_hours": 1.8, "longest_run": "Our DFT code, BLYP single point (24 atoms, 72 k-points, spin-polarised, light settings): 90 s on 4 vCPUs (Intel Xeon)"}, {"method": "PBE", "program": "VASP 6.6.1", "qualified_as": {"net spin moment": "in its own antiferromagnetic order"}, "values": {"magnetic order": "antiferromagnetic", "net spin moment": 0.0, "spin moment of V": 1.93}, "volume_above_measured_percent": 5.3}, {"method": "PBE", "program": "our DFT code", "qualified_as": {"net spin moment": "in its own antiferromagnetic order"}, "values": {"magnetic order": "antiferromagnetic", "net spin moment": 0.0, "spin moment of V": 1.93}, "volume_above_measured_percent": 5.2, "vCPU_hours": 2.0, "longest_run": "Our DFT code, PBE relaxation (12 atoms, 245 k-points, spin-polarised, 8 steps): 1.7 min on 16 vCPUs (Intel Xeon)"}, {"method": "PBEsol", "program": "our DFT code", "qualified_as": {"net spin moment": "in its own antiferromagnetic order"}, "caution": "Some of these results are doubtful; see the notes after them.", "values": {"magnetic order": "antiferromagnetic", "net spin moment": 0.0, "spin moment of V": 1.67}, "volume_above_measured_percent": -0.5, "vCPU_hours": 2.2, "longest_run": "Our DFT code, PBEsol single point with band energies (6 atoms, 980 k-points, bands at 590 k-points, spin-polarised): 90 s on 16 vCPUs (Intel Xeon)", "notes_on_the_results": {"notes": ["The order that is lowest in the list has no final run to set against this one, so the pattern of the opposed spins is in doubt."]}}, {"method": "PBEsol", "program": "VASP 6.6.1", "qualified_as": {"net spin moment": "in its own antiferromagnetic order"}, "values": {"magnetic order": "antiferromagnetic", "net spin moment": 0.0, "spin moment of V": 1.68}, "volume_above_measured_percent": -0.5}, {"method": "revPBE", "program": "our DFT code", "qualified_as": {"net spin moment": "in its own antiferromagnetic order"}, "caution": "Some of these results are doubtful; see the notes after them.", "values": {"magnetic order": "antiferromagnetic", "net spin moment": 0.0, "spin moment of V": 2.05}, "volume_above_measured_percent": 7.8, "vCPU_hours": 1.4, "longest_run": "Our DFT code, revPBE single point (12 atoms, 192 k-points, spin-polarised, light settings): 73 s on 4 vCPUs (Intel Xeon)"}, {"method": "RPBE", "program": "our DFT code", "qualified_as": {"net spin moment": "in its own antiferromagnetic order"}, "values": {"magnetic order": "antiferromagnetic", "net spin moment": 0.0, "spin moment of V": 2.09}, "volume_above_measured_percent": 8.8, "vCPU_hours": 2.3, "longest_run": "Our DFT code, RPBE relaxation (12 atoms, 245 k-points, spin-polarised, 8 steps): 2.5 min on 16 vCPUs (Intel Xeon)"}], "GGAs with dispersion forces": [{"method": "BEEF-vdW", "program": "VASP 6.6.1", "qualified_as": {"net spin moment": "in its own antiferromagnetic order"}, "values": {"magnetic order": "antiferromagnetic", "net spin moment": 0.0, "spin moment of V": 2.24}, "volume_above_measured_percent": 9.8}, {"method": "optB86b-vdW", "program": "VASP 6.6.1", "qualified_as": {"net spin moment": "in its own antiferromagnetic order"}, "caution": "Some of these results are doubtful; see the notes after them.", "values": {"magnetic order": "antiferromagnetic", "net spin moment": 0.0, "spin moment of V": 1.86}, "volume_above_measured_percent": 2.4}, {"method": "optB88-vdW", "program": "VASP 6.6.1", "qualified_as": {"net spin moment": "in its own antiferromagnetic order"}, "caution": "Some of these results are doubtful; see the notes after them.", "values": {"magnetic order": "antiferromagnetic", "net spin moment": 0.0, "spin moment of V": 1.98}, "volume_above_measured_percent": 5.4, "notes_on_the_results": {"notes": ["The order that is lowest in the list has no final run to set against this one, so the pattern of the opposed spins is in doubt."]}}, {"method": "PBE+D3", "program": "our DFT code", "qualified_as": {"net spin moment": "in its own antiferromagnetic order"}, "caution": "Some of these results are doubtful; see the notes after them.", "values": {"magnetic order": "antiferromagnetic", "net spin moment": 0.0, "spin moment of V": 1.78}, "volume_above_measured_percent": 0.5, "vCPU_hours": 1.7, "longest_run": "Our DFT code, PBE+D3 relaxation (12 atoms, 224 k-points, spin-polarised, 5 steps): 58 s on 16 vCPUs (Intel Xeon)"}, {"method": "rev-vdW-DF2", "program": "VASP 6.6.1", "qualified_as": {"net spin moment": "in its own antiferromagnetic order"}, "caution": "Some of these results are doubtful; see the notes after them.", "values": {"magnetic order": "antiferromagnetic", "net spin moment": 0.0, "spin moment of V": 1.85}, "volume_above_measured_percent": 2.8}, {"method": "revPBE+D3", "program": "our DFT code", "qualified_as": {"net spin moment": "in its own antiferromagnetic order"}, "values": {"magnetic order": "antiferromagnetic", "net spin moment": 0.0, "spin moment of V": 1.77}, "volume_above_measured_percent": -1.5, "vCPU_hours": 1.6, "longest_run": "Our DFT code, revPBE+D3 single point (12 atoms, 180 k-points, spin-polarised, light settings): 63 s on 4 vCPUs (Intel Xeon)"}, {"method": "rVV10", "program": "VASP 6.6.1", "qualified_as": {"net spin moment": "in its own antiferromagnetic order"}, "caution": "Some of these results are doubtful; see the notes after them.", "values": {"magnetic order": "antiferromagnetic", "net spin moment": 0.0, "spin moment of V": 1.92}, "volume_above_measured_percent": 8.1}, {"method": "vdW-DF-cx", "program": "VASP 6.6.1", "qualified_as": {"net spin moment": "in its own antiferromagnetic order"}, "caution": "Some of these results are doubtful; see the notes after them.", "values": {"magnetic order": "antiferromagnetic", "net spin moment": 0.0, "spin moment of V": 1.79}, "volume_above_measured_percent": 0.5}, {"method": "vdW-DF2", "program": "VASP 6.6.1", "qualified_as": {"net spin moment": "in its own antiferromagnetic order"}, "values": {"magnetic order": "antiferromagnetic", "net spin moment": 0.0, "spin moment of V": 2.26}, "volume_above_measured_percent": 18.8, "notes_on_the_results": {"notes": ["Its relaxed structure has space group I4/mmm."]}}, {"method": "vdW-DF3-opt2", "program": "VASP 6.6.1", "qualified_as": {"net spin moment": "in its own antiferromagnetic order"}, "caution": "Some of these results are doubtful; see the notes after them.", "values": {"magnetic order": "antiferromagnetic", "net spin moment": 0.0, "spin moment of V": 1.82}, "volume_above_measured_percent": 2.3}], "meta-GGAs": [{"method": "LAK", "program": "VASP 6.6.1", "qualified_as": {"net spin moment": "in its own antiferromagnetic order"}, "values": {"magnetic order": "antiferromagnetic", "net spin moment": 0.0, "spin moment of V": 2.39}, "volume_above_measured_percent": 13.1, "notes_on_the_results": {"notes": ["Its relaxed structure has space group I4/mmm."]}}, {"method": "MS2", "program": "VASP 6.6.1", "qualified_as": {"net spin moment": "in its own antiferromagnetic order"}, "notes": ["In our tests on magnetic metals, MS2's runs in VASP on one structure settled in states up to 0.17 eV per atom apart."], "values": {"magnetic order": "antiferromagnetic", "net spin moment": 0.0, "spin moment of V": 1.97}, "volume_above_measured_percent": 1.6}, {"method": "OFR2", "program": "VASP 6.6.1", "qualified_as": {"net spin moment": "in its own antiferromagnetic order"}, "values": {"magnetic order": "antiferromagnetic", "net spin moment": 0.0, "spin moment of V": 1.96}, "volume_above_measured_percent": 1.9}, {"method": "revTPSS", "program": "VASP 6.6.1", "qualified_as": {"net spin moment": "in its own antiferromagnetic order"}, "values": {"magnetic order": "antiferromagnetic", "net spin moment": 0.0, "spin moment of V": 1.82}, "volume_above_measured_percent": 0.5}, {"method": "r²SCAN", "program": "our DFT code", "qualified_as": {"net spin moment": "in its own antiferromagnetic order"}, "notes": ["In our tests r²SCAN made most magnetic metals' net moments too large, a few by over half. A weak moment can be several times too large, and even a large one may not be real."], "values": {"magnetic order": "antiferromagnetic", "net spin moment": 0.0, "spin moment of V": 2.21}, "volume_above_measured_percent": 4.8, "vCPU_hours": 2.3, "longest_run": "Our DFT code, r²SCAN relaxation (12 atoms, 480 k-points, spin-polarised, 5 steps): 92 s on 16 vCPUs (Intel Xeon)"}, {"method": "r²SCAN", "program": "VASP 6.6.1", "qualified_as": {"net spin moment": "in its own antiferromagnetic order"}, "notes": ["In our tests r²SCAN made most magnetic metals' net moments too large, a few by over half. A weak moment can be several times too large, and even a large one may not be real."], "values": {"magnetic order": "antiferromagnetic", "net spin moment": 0.0, "spin moment of V": 2.22}, "volume_above_measured_percent": 4.9}, {"method": "r²SCAN", "program": "ABINIT 10.8.3", "qualified_as": {"net spin moment": "in its own antiferromagnetic order"}, "notes": ["In our tests r²SCAN made most magnetic metals' net moments too large, a few by over half. A weak moment can be several times too large, and even a large one may not be real."], "values": {"magnetic order": "antiferromagnetic", "net spin moment": 0.0, "spin moment of V": 2.22}, "volume_above_measured_percent": 5.2}, {"method": "r²SCAN+D3", "program": "our DFT code", "qualified_as": {"net spin moment": "in its own antiferromagnetic order"}, "notes": ["In our tests, without D3, r²SCAN made most magnetic metals' net moments too large, a few by over half. A weak moment can be several times too large, and even a large one may not be real."], "values": {"magnetic order": "antiferromagnetic", "net spin moment": 0.0, "spin moment of V": 2.17}, "volume_above_measured_percent": 2.6, "vCPU_hours": 2.6, "longest_run": "Our DFT code, r²SCAN+D3 single point (12 atoms, 160 k-points, spin-polarised, light settings): 88 s on 4 vCPUs (Intel Xeon)"}, {"method": "r²SCAN+D4", "program": "our DFT code", "qualified_as": {"net spin moment": "in its own antiferromagnetic order"}, "notes": ["In our tests, without D4, r²SCAN made most magnetic metals' net moments too large, a few by over half. A weak moment can be several times too large, and even a large one may not be real."], "values": {"magnetic order": "antiferromagnetic", "net spin moment": 0.0, "spin moment of V": 2.19}, "volume_above_measured_percent": 3.6, "vCPU_hours": 2.3, "longest_run": "Our DFT code, r²SCAN+D4 relaxation (6 atoms, 448 k-points, spin-polarised, 5 steps): 54 s on 16 vCPUs (AMD EPYC)"}, {"method": "r²SCAN+rVV10", "program": "our DFT code", "qualified_as": {"net spin moment": "in its own antiferromagnetic order"}, "notes": ["In our tests, without rVV10, r²SCAN made most magnetic metals' net moments too large, a few by over half. A weak moment can be several times too large, and even a large one may not be real."], "values": {"magnetic order": "antiferromagnetic", "net spin moment": 0.0, "spin moment of V": 2.17}, "volume_above_measured_percent": 3.0, "vCPU_hours": 2.9, "longest_run": "Our DFT code, r²SCAN+rVV10 relaxation (12 atoms, 486 k-points, spin-polarised, 4 steps): 1.7 min on 16 vCPUs (Intel Xeon)"}, {"method": "SCAN", "program": "VASP 6.6.1", "qualified_as": {"net spin moment": "in its own antiferromagnetic order"}, "values": {"magnetic order": "antiferromagnetic", "net spin moment": 0.0, "spin moment of V": 2.08}, "volume_above_measured_percent": 2.1}], "hybrid functionals": [{"method": "B3LYP", "program": "our DFT code", "qualified_as": {"net spin moment": "in its own antiferromagnetic order"}, "notes": ["In a magnetic alloy or element, B3LYP has several states of the d orbitals, and one of lower symmetry may lie below this one. In our tests in HSE06 one did in four of eight such metals, by 0.04 to 0.21 eV per atom. Opposed spins can themselves lower the symmetry and reach such a state, so the difference between the two orders may be off by as much."], "values": {"magnetic order": "antiferromagnetic", "net spin moment": 0.0, "spin moment of V": 2.49}, "volume_above_measured_percent": 13.7, "vCPU_hours": 70, "longest_run": "Our DFT code, B3LYP relaxation (12 atoms, 96 k-points, spin-polarised, 8 steps): 69 min on 32 vCPUs (Intel Xeon)"}, {"method": "HSE06", "program": "our DFT code", "qualified_as": {"net spin moment": "in its own antiferromagnetic order"}, "notes": ["In a magnetic alloy or element, HSE06 has several states of the d orbitals, and one of lower symmetry may lie below this one. In our tests in HSE06 one did in four of eight such metals, by 0.04 to 0.21 eV per atom. Opposed spins can themselves lower the symmetry and reach such a state, so the difference between the two orders may be off by as much."], "values": {"magnetic order": "antiferromagnetic", "net spin moment": 0.0, "spin moment of V": 2.42}, "volume_above_measured_percent": 6.8, "vCPU_hours": 70, "longest_run": "Our DFT code, HSE06 relaxation (12 atoms, 96 k-points, spin-polarised, 7 steps): 1.7 h on 32 vCPUs (Intel Xeon)"}, {"method": "HSE06+D3", "program": "our DFT code", "qualified_as": {"net spin moment": "in its own antiferromagnetic order"}, "notes": ["In a magnetic alloy or element, HSE06+D3 has several states of the d orbitals, and one of lower symmetry may lie below this one. In our tests in HSE06 one did in four of eight such metals, by 0.04 to 0.21 eV per atom. Opposed spins can themselves lower the symmetry and reach such a state, so the difference between the two orders may be off by as much."], "values": {"magnetic order": "antiferromagnetic", "net spin moment": 0.0, "spin moment of V": 2.31}, "volume_above_measured_percent": 0.2, "vCPU_hours": 32, "longest_run": "Our DFT code, HSE06+D3 relaxation (12 atoms, 96 k-points, spin-polarised, 8 steps): 37 min on 32 vCPUs (AMD EPYC)"}, {"method": "HSEsol", "program": "our DFT code", "qualified_as": {"net spin moment": "in its own antiferromagnetic order"}, "notes": ["In a magnetic alloy or element, HSEsol has several states of the d orbitals, and one of lower symmetry may lie below this one. In our tests in HSE06 one did in four of eight such metals, by 0.04 to 0.21 eV per atom. Opposed spins can themselves lower the symmetry and reach such a state, so the difference between the two orders may be off by as much."], "values": {"magnetic order": "antiferromagnetic", "net spin moment": 0.0, "spin moment of V": 2.32}, "volume_above_measured_percent": 2.4, "vCPU_hours": 35, "longest_run": "Our DFT code, HSEsol relaxation (12 atoms, 96 k-points, spin-polarised, 7 steps): 44 min on 32 vCPUs (Intel Xeon)"}, {"method": "PBE0", "program": "our DFT code", "qualified_as": {"net spin moment": "in its own antiferromagnetic order"}, "notes": ["In a magnetic alloy or element, PBE0 has several states of the d orbitals, and one of lower symmetry may lie below this one. In our tests in HSE06 one did in four of eight such metals, by 0.04 to 0.21 eV per atom. Opposed spins can themselves lower the symmetry and reach such a state, so the difference between the two orders may be off by as much."], "values": {"magnetic order": "antiferromagnetic", "net spin moment": 0.0, "spin moment of V": 2.44}, "volume_above_measured_percent": 7.0, "vCPU_hours": 52, "longest_run": "Our DFT code, PBE0 relaxation (12 atoms, 96 k-points, spin-polarised, 5 steps): 39 min on 32 vCPUs (AMD EPYC)"}, {"method": "r²SCAN0", "program": "our DFT code", "qualified_as": {"net spin moment": "in its own antiferromagnetic order"}, "notes": ["In a magnetic alloy or element, r²SCAN0 has several states of the d orbitals, and one of lower symmetry may lie below this one. In our tests in HSE06 one did in four of eight such metals, by 0.04 to 0.21 eV per atom. Opposed spins can themselves lower the symmetry and reach such a state, so the difference between the two orders may be off by as much."], "values": {"magnetic order": "antiferromagnetic", "net spin moment": 0.0, "spin moment of V": 2.51}, "volume_above_measured_percent": 7.3, "vCPU_hours": 68, "longest_run": "Our DFT code, r²SCAN0 relaxation (12 atoms, 96 k-points, spin-polarised, 5 steps): 61 min on 32 vCPUs (Intel Xeon)"}, {"method": "r²SCANh", "program": "our DFT code", "qualified_as": {"net spin moment": "in its own antiferromagnetic order"}, "notes": ["In a magnetic alloy or element, r²SCANh has several states of the d orbitals, and one of lower symmetry may lie below this one. In our tests in HSE06 one did in four of eight such metals, by 0.04 to 0.21 eV per atom. Opposed spins can themselves lower the symmetry and reach such a state, so the difference between the two orders may be off by as much."], "values": {"magnetic order": "antiferromagnetic", "net spin moment": 0.0, "spin moment of V": 2.35}, "volume_above_measured_percent": 5.4, "vCPU_hours": 28, "longest_run": "Our DFT code, r²SCANh relaxation (12 atoms, 96 k-points, spin-polarised, 5 steps): 26 min on 32 vCPUs (Intel Xeon)"}]}, "without_a_value": [{"methods": ["PBE+U in our DFT code"], "why": "Our set-up doesn't run it: PBE+U's Hubbard U and elements' energies were fitted to oxides, and don't hold in an alloy."}, {"methods": ["r²SCAN-L in VASP"], "why": "It gave no result. The electrons settled in another state when the bands were calculated."}], "notes_on_the_results": {"notes_on_several_methods": [{"methods": ["AM05", "BLYP", "PBE", "PBEsol", "revPBE", "RPBE", "BEEF-vdW", "optB86b-vdW", "optB88-vdW", "PBE+D3", "rev-vdW-DF2", "revPBE+D3", "rVV10", "vdW-DF-cx", "vdW-DF3-opt2", "MS2", "OFR2", "revTPSS", "r²SCAN", "r²SCAN+D3", "r²SCAN+D4", "r²SCAN+rVV10", "SCAN", "r²SCANh"], "note": "Its relaxed structure has space group Immm."}, {"methods": ["PBE in VASP 6.6.1", "revPBE", "optB86b-vdW", "PBE+D3", "rev-vdW-DF2", "rVV10", "vdW-DF-cx", "vdW-DF3-opt2"], "note": "By our own fit to the orders' energies, the couplings compete. So a non-collinear order, which this search leaves out, may be lower."}, {"methods": ["B3LYP", "HSE06", "HSE06+D3", "HSEsol", "PBE0", "r²SCAN0"], "note": "Its relaxed structure has space group Immm, to within 0.1 Å."}]}}